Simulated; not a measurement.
{"material": "amorphous B₆₇Si₂₄N₉ at 2.292 g/cm³", "nominal_atomic_percent": {"B": 67.0, "N": 9.0, "Si": 24.0}, "how_its_cells_were_made": "Learned potentials (NEPs) cooled 6 melts of about 100 atoms (starting temperature 2700 to 3300 K) at 5.9 to 27 K/ps, at the stated density. Of several coolings of each, the amorphous one of lowest energy was annealed by the learned potential PET-MAD. The amorphous ones were 6 from NEP89. VASP, in r²SCAN+rVV10 without spin, then relaxed each glass's atoms at 0 K. Springs hindered gas molecules from forming while it was hot, and where there is Si they also hinder any O from bonding to C or H. The density is an input. So fast a quench leaves far more dangling bonds than a real film has, and the composition may really crystallise or unmix.", "cell": "Number 6 of 6. One cell's values scatter about the glass's.", "atoms_in_the_cell": {"B": 67, "N": 9, "Si": 24}, "structure": {"method": "A learned potential's quench, last relaxed in r²SCAN+rVV10 by our DFT code.", "cubic_cell_side_angstrom": 10.337, "positions_angstrom": {"B": [[7.56, 2.58, 0.42], [4.05, 3.77, 4.48], [1.39, 9.94, 5.3], [0.73, 2.29, 4.46], [9.03, 0.71, 6.39], [2.31, 0.77, 10.32], [8.72, 2.44, 9.39], [1.75, 0.67, 6.71], [2.57, 4.54, 4.55], [6.28, 4.6, 8.83], [3.09, 1.81, 6.27], [3.12, 2.3, 0.33], [4.57, 2.48, 7.01], [8.22, 3.69, 8.19], [5.98, 0.57, 9.11], [8.56, 9.69, 3.19], [8.53, 3.72, 4.68], [5.74, 7.38, 7.33], [6.25, 5.77, 10.28], [4.85, 2.28, 4.05], [7.12, 9.53, 9.2], [7.75, 6.1, 6.09], [6.69, 6.38, 8.68], [7.59, 10.25, 1.61], [4.95, 3.68, 8.19], [6.93, 2.88, 9.24], [2.84, 7.76, 10.21], [8.19, 8.72, 1.87], [3.49, 1.44, 4.55], [1.61, 1.98, 1.0], [6.06, 6.86, 5.69], [7.92, 9.07, 0.29], [7.56, 5.21, 7.7], [9.88, 3.3, 3.66], [3.27, 8.29, 2.28], [5.79, 1.89, 8.11], [5.82, 3.88, 1.86], [3.08, 0.14, 5.7], [10.11, 0.12, 2.75], [2.56, 8.35, 8.63], [8.68, 5.46, 4.83], [0.85, 0.6, 3.93], [8.17, 6.83, 7.68], [7.36, 7.83, 6.48], [6.15, 1.99, 6.36], [5.16, 6.66, 3.22], [7.25, 1.62, 1.74], [5.91, 2.32, 2.72], [6.97, 8.1, 8.2], [4.44, 3.42, 2.7], [7.03, 10.29, 4.36], [6.51, 4.06, 0.25], [2.37, 2.78, 4.89], [0.3, 0.99, 5.67], [8.7, 0.96, 2.46], [1.35, 2.31, 6.26], [7.36, 1.02, 5.62], [9.87, 3.83, 9.08], [0.91, 8.34, 5.44], [9.82, 8.75, 2.42], [5.85, 5.13, 2.98], [2.14, 1.7, 3.46], [5.27, 3.37, 5.7], [2.77, 2.75, 2.04], [9.17, 7.86, 0.9], [2.54, 0.01, 3.99], [6.99, 5.15, 1.54]], "N": [[9.55, 6.45, 0.87], [9.24, 6.21, 3.74], [4.1, 9.43, 6.02], [2.37, 8.41, 1.13], [5.82, 9.92, 3.71], [5.31, 7.3, 4.51], [3.27, 9.14, 3.41], [10.1, 4.0, 2.29], [4.34, 7.25, 2.17]], "Si": [[9.89, 9.09, 9.56], [3.16, 3.77, 9.2], [1.87, 10.22, 8.56], [10.12, 2.93, 0.69], [10.04, 7.16, 8.23], [4.42, 0.7, 0.16], [4.64, 8.91, 4.46], [8.35, 2.66, 6.4], [7.66, 2.17, 3.78], [5.61, 0.32, 2.12], [1.63, 7.4, 7.01], [10.12, 7.69, 4.02], [8.77, 0.55, 8.44], [0.09, 5.64, 9.92], [8.46, 9.28, 5.51], [1.15, 3.64, 7.78], [1.07, 9.63, 1.02], [4.46, 6.65, 0.53], [1.87, 4.49, 2.55], [8.94, 5.45, 2.16], [1.98, 5.26, 6.28], [6.61, 4.67, 4.9], [4.15, 8.5, 7.43], [2.33, 5.46, 0.35]]}}, "density": {"method": "It's an input.", "g_per_cm3": 2.29}, "pressure": {"method": "The static pressure at that density, in r²SCAN+rVV10 by our DFT code.", "known_error": "It was within 1.5 GPa of VASP's in 19 films. It depends on the quench, and isn't a prediction of a deposited film's stress.", "gpa": -5.2}, "thermal_conductivity": {"method": "Calculated by the harmonic theory of Allen and Feldman, in r²SCAN+rVV10 without spin, by our plane-wave PAW DFT code. That relaxed the cell's atoms again at its volume, to 0.003 eV/Å, and found its force constants by perturbation theory, at 500 eV and the k-point (¼, ¼, ¼). They were interpolated to 4×4×4 wavevectors. The long-ranged forces of the Born charges are left out in this cell, where the filled and empty levels at that k-point, which may be a defect's, lie within 0.5 eV, and the levels there are smeared by 0.05 eV. A mode's diffusivity sums its couplings to the others by the heat flux, and we gave that sum's delta function a Gaussian's standard deviation of 1.7 meV, which is four spacings of the lower half of the modes. The modes have Bose–Einstein statistics, and the structure is frozen at every temperature. Anharmonicity, the long free paths of sound waves, any electrons' heat and a film's interfaces are left out.", "known_error": "It failed its check, and can read far too low. For 17 films of silicon nitride, silicon and carbon at room temperature, it gave a median 0.7 of the measured value, and 0.4 to 1.0 for eight in ten. It told them apart no better than one constant does. Hydrogenated silicon came out at a third of the measured value, and a bulk diamond-like carbon at under a tenth. Three carbon films read 0.8 to 1.5 at room temperature, and 0.4 to 0.9 at 100 K.", "cautions": ["Some of these results are doubtful; see the notes after them."], "at_300_k_w_per_m_k": 1.01, "along_x_y_and_z_at_300_k_w_per_m_k": [0.922, 0.96, 1.13], "by_temperature_w_per_m_k": {"100 K": 0.426, "150 K": 0.65, "200 K": 0.812, "250 K": 0.925, "300 K": 1.01, "400 K": 1.11, "500 K": 1.16, "600 K": 1.19}, "notes_on_the_results": {"cautions": ["In this cell, halving or doubling the Gaussian changes the value at 100 K by 12%."]}}, "run_times": ["r²SCAN+rVV10 relaxation, perturbation theory and Allen–Feldman sums in our DFT code (100 atoms): 399 s on 16 vCPUs (AMD EPYC)."]}